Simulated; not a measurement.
{"property": "migration barrier of a dopant or an impurity", "host": "AlAs", "host_structure": "zinc-blende", "guest": "Au", "defect": "interstitial Au", "charge": 1, "unpaired_electrons": 0, "choice_of_charge": "A rough first look in r²SCAN tried the charges +3, +1, 0 and −1, and set aside +3, for which it had no lowest form that held its carriers. This one was taken as the lowest of the rest over part of the gap. It needn't be the stable one at a given Fermi level.", "definition": "The highest point of the lowest path that was found on which the guest can travel without end in at least one direction, counted from the defect's lowest form (a form is a relaxed local minimum), at a fixed charge and spin. As for diffusion in equilibrium, the path needn't pass through that form, though a guest that starts there has to get out of it first. The guest may take a host atom's site while that atom stays beside it (within 3.3 Å for the lowest form, unless the path has a lower one, and about 4.7 Å on the way, or 0.3 Å more in the larger cell). It leaves out the energy to form the defect, and any trapping at others.", "method": "Plane-wave PAW DFT in our DFT code, on the host's r²SCAN lattice, with the supercell fixed and all atoms free. Forms were relaxed from many starts and joined by climbing-image elastic bands, in r²SCAN at 420 eV, in 64 sites with 2×2×2 k-points. The search then went on from its low forms and hops in 216 sites with one mean-value k-point. In all it took 57 relaxations and 21 bands in r²SCAN. r²SCAN's barrier is from single points on the deciding structures, at 520 eV with 2×2×2 k-points. HSE06's adds to each of those the change from r²SCAN to HSE06 in the 64-site cell, where both relaxed the forms and the bands. HSE06 had no search of its own. The barrier has no spin polarisation. Single points at 420 eV, with the searches' k-points, then tested the lowest form and the highest saddle against r²SCAN's triplet and, if that lay under 2.5 eV above, against a start with opposite spins. Warnings about magnetism can come from those. A charged cell has a uniform background, and no correction, which would nearly cancel in a barrier. There is no zero-point, thermal, spin–orbit or added dispersion term.", "known_errors": "Against measured barriers of interstitials, r²SCAN missed 13 in covalent semiconductors, mostly silicon, by 0.11 eV on average (at worst 0.75 too low); 5 of H, Li and He in TiO₂, SnO₂ and In₂O₃ by 0.42 eV on average (at worst 1.15 too low); and 10 loosely measured ones, most in nitrides, by 0.43 eV on average (at worst 1.15 too low). HSE06 did about as well. None was of a halogen or in HfO₂, ZrO₂ or Al₂O₃, and a measured barrier can include trapping or be along a harder direction. The search can miss a lower form or path. A second one, with other random starts and twice the effort, moved 3 of 97 barriers by over 0.1 eV. VASP, on the same structures, came within 0.02 eV of 18 r²SCAN barriers of closed-shell defects in hosts with a gap, on average, and 0.11 at worst.", "migration_barrier_eV": {"r2SCAN": 0.22, "HSE06": 0.18}, "r2SCAN_barrier_is_for_travel": "in all three dimensions", "directions": {"about": "These are r²SCAN's as relaxed, and those by extent count from form A. Directions and planes are in the conventional cell, and stand for their equivalents, which together may span more dimensions than one path does. All but the lowest had a lighter search, and so are upper bounds.", "r2SCAN_barriers_by_extent_of_travel_eV": {"in all three dimensions": 0.23}}, "path": {"about": "Structures and energies here are r²SCAN's as relaxed, before the final single points, and energies count from form A. A letter stands for all of a form's copies by symmetry, and a hop may be taken either way. Up to five of the lowest forms are listed, with those on the path. Other atoms than those named may lie well off their sites.", "forms": {"A": {"r2SCAN_energy_eV": 0.0, "is": "Au between the sites. Nearest to the guest are 3 Al at 2.53 to 2.54 Å and 3 As at 2.54 Å."}, "B": {"r2SCAN_energy_eV": 0.23, "is": "Au between the sites. Nearest to the guest are 4 Al at 2.58 to 2.60 Å and 6 As at 2.88 to 2.92 Å."}}, "hops": [{"hop": 1, "between": ["A", "A"], "largest_moves": "Au by 2.1 Å", "r2SCAN_energies_along_it_eV": [0.02, 0.14, 0.23, 0.22, 0.1, 0.0], "is_the_highest": true}, {"hop": 2, "between": ["A", "A"], "largest_moves": "Au by 1.9 Å", "r2SCAN_energies_along_it_eV": [0.02, 0.11, 0.19, 0.18, 0.07, 0.0]}], "a_sequence_of_hops_that_repeats": [1, 2], "at_the_highest_saddle": "Nearest to the guest are 4 Al at 2.56 to 2.69 Å and 6 As at 2.81 to 2.99 Å."}, "r2SCAN_as_relaxed_by_sites_in_the_supercell_eV": {"64": 0.23, "216": 0.23, "64, for the larger cell's form and saddle": 0.23}, "structures": {"about": "The cells are the host's r²SCAN ones. The atoms are those within 4.5 Å of the guest, in Å from it, as r²SCAN relaxed them. The saddle needn't lie beside the lowest form.", "space_group": "F-43m (216)", "conventional_cell_ang": [[5.678, 0.0, 0.0], [0.0, 5.678, 0.0], [0.0, 0.0, 5.678]], "supercell_ang": [[0.0, 0.0, 17.034], [17.034, 0.0, 0.0], [0.0, 17.034, 0.0]], "lowest_form": ["Au 0.00 0.00 0.00", "Al 0.75 -0.74 2.30", "Al -2.30 -0.74 -0.75", "Al 0.75 2.31 -0.75", "As -0.78 -2.29 0.78", "As 2.29 0.79 0.77", "As -0.77 0.79 -2.29", "As 2.09 -2.09 -2.09", "Al -2.13 2.13 2.13", "Al 0.70 -3.58 -0.70", "Al 3.59 -0.70 -0.71", "Al 0.71 -0.70 -3.59", "As -0.72 0.73 3.60", "As -3.60 0.73 0.72", "As -0.72 3.60 0.72"], "highest_saddle": ["Au 0.00 0.00 0.00", "Al 1.62 -1.41 1.40", "Al -1.41 1.62 1.40", "Al -1.41 -1.40 -1.62", "Al 1.55 1.55 -1.55", "As 0.10 0.10 2.81", "As 0.10 -2.81 -0.10", "As -2.81 0.10 -0.10", "As 2.99 0.09 -0.09", "As 0.09 2.99 -0.09", "As 0.09 0.09 -2.99"]}, "warnings_in_any_run_including_those_set_aside": {"cutoff_below_recommended": "The cutoff of 420 eV is below the recommended 500 eV.", "lost_moment": "An atom or the cell lost its initial magnetic moment.", "barrier_in_doubt": "The path is highest at an end point, so it has no barrier, to the accuracy of force_tolerance."}, "run_times": ["a first look at one charge, with several r²SCAN relaxations side by side, in our DFT code (65 atoms): 590 s on 16 vCPUs (AMD EPYC).", "a stretch of the search, which is many r²SCAN relaxations and elastic bands, in our DFT code, 2 runs (65 to 217 atoms): 2,913 to 6,161 s each on 16 vCPUs (AMD EPYC).", "r²SCAN single point, in our DFT code, 2 runs (65 atoms): 62 to 63 s each on 16 vCPUs (AMD EPYC).", "r²SCAN single point, at the higher cutoff and on the finer mesh, in our DFT code, 3 runs (217 atoms): 322 to 449 s each on 16 vCPUs (AMD EPYC).", "relaxations in r²SCAN and then in HSE06, in our DFT code (65 atoms): 243 s on 16 vCPUs (AMD EPYC).", "elastic bands in r²SCAN and then in HSE06, with their ends' relaxations, in our DFT code, 2 runs (65 atoms): 868 to 1,024 s each on 16 vCPUs (AMD EPYC).", "HSE06 single point, in our DFT code (65 atoms): 172 s on 16 vCPUs (AMD EPYC).", "r²SCAN single points that test a closed shell against spin-polarised states, in our DFT code (217 atoms): 792 s on 16 vCPUs (AMD EPYC).", "r²SCAN and HSE06 single points that test a closed shell against spin-polarised states, in our DFT code, 2 runs (65 atoms): 985 to 1,073 s each on 16 vCPUs (AMD EPYC)."]}